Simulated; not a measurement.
{"formula": "Ba2LaSbO6", "space_group": "Pn-3", "property": "phonon spectrum", "method": {"name": "harmonic phonons by finite displacements in r²SCAN", "program": "Our DFT code for the forces and phonopy 4.13 for the interpolation, with our own scripts for the force constants and sums", "known_error": "In our tests of r²SCAN, 11 of 136 crystals with a measured structure had an imaginary mode, and in 7 crystals whose lowest mode was at 20i to 73i cm⁻¹, VASP's lay within 9 cm⁻¹ of it."}, "notes": ["The force constants are from frozen waves at 4 distinct wavevectors, on a superlattice that is at least 17 Å across.", "The LO–TO splitting is from Born charges and ε∞ found by perturbation theory in our DFT code with r²SCAN.", "The zone's boundary is listed only where a wave doubles the cell.", "The dispersion's lines are in the reciprocal axes of the conventional cell, and run from Γ up to the wave that doubles the primitive cell. A point with * is interpolated, which is least sure for the lowest branches, and can make a real mode imaginary. At ζ = 0 the longitudinal modes have their shift for that direction. Only the lowest and the highest modes are listed, and … stands for the rest.", "A negative frequency is an imaginary one.", "The values leave out spin–orbit coupling.", "The remaining notes are on the crystal's structure and ground state.", "The gap in r²SCAN is typically 20 to 30% too narrow, by our tests."], "caution": "Some of these results are doubtful; see the notes after them.", "values": {"has_imaginary_modes": true, "most_imaginary_frequency_cm-1": -71, "most_imaginary_at": "Γ", "highest_frequency_cm-1": 735, "optical_frequencies_at_gamma_cm-1": [-71, -71, -71, -17, -17, 49, 49, 49, 55, 55, 55, 59, 59, 59, 70, 70, 70, 71, 71, 71, 87, 87, 87, 89, 89, 89, 99, 99, 99, 107, 107, 107, 118, 122, 122, 122, 125, 125, 125, 147, 147, 147, 166, 166, 166, 174, 174, 174, 174, 175, 175, 175, 182, 182, 183, 183, 183, 217, 217, 217, 234, 234, 234, 244, 244, 247, 247, 247, 265, 321, 321, 321, 321, 321, 321, 331, 331, 331, 344, 344, 344, 346, 346, 346, 359, 359, 359, 390, 401, 401, 415, 423, 423, 541, 541, 542, 542, 542, 583, 583, 584, 586, 586, 586, 586, 586, 586, 589, 589, 589, 681, 681, 681, 718, 718, 718, 735], "frequencies_at_zone_boundary_cm-1": {"X": [-43, -43, 30, 30, 40, 40, 56, 56, 59, 59, 61, 61, 64, 64, 66, 66, 71, 71, 77, 77, 77, 77, 81, 81, 89, 89, 92, 92, 95, 95, 98, 98, 106, 106, 112, 112, 112, 112, 117, 117, 123, 123, 144, 144, 157, 157, 158, 158, 168, 168, 177, 177, 181, 181, 181, 181, 186, 186, 192, 192, 225, 225, 232, 232, 233, 233, 240, 240, 250, 250, 256, 256, 321, 321, 323, 323, 326, 326, 333, 333, 339, 339, 341, 341, 352, 352, 353, 353, 379, 379, 404, 404, 410, 410, 412, 412, 529, 529, 541, 541, 554, 554, 580, 580, 585, 585, 585, 585, 588, 588, 588, 588, 690, 690, 707, 707, 708, 708, 729, 729], "R": [28, 38, 38, 38, 50, 50, 50, 60, 60, 62, 62, 62, 64, 64, 64, 73, 73, 73, 74, 74, 74, 78, 78, 82, 86, 86, 86, 91, 91, 95, 95, 95, 118, 118, 118, 122, 127, 127, 127, 130, 130, 136, 136, 136, 168, 168, 168, 171, 171, 171, 172, 172, 172, 177, 181, 181, 181, 182, 182, 182, 201, 201, 201, 225, 247, 247, 250, 250, 250, 265, 265, 265, 325, 325, 325, 330, 330, 330, 331, 331, 336, 336, 336, 344, 344, 346, 346, 346, 382, 392, 392, 392, 407, 414, 414, 414, 522, 522, 522, 522, 522, 523, 523, 523, 597, 597, 597, 598, 598, 598, 598, 598, 711, 711, 711, 711, 725, 725, 725, 725], "M": [47, 47, 49, 49, 52, 52, 55, 55, 58, 58, 62, 62, 66, 66, 67, 67, 69, 69, 72, 72, 77, 77, 80, 80, 90, 90, 91, 91, 95, 95, 100, 100, 107, 107, 107, 107, 124, 124, 124, 124, 131, 131, 131, 131, 156, 156, 158, 158, 167, 167, 168, 168, 183, 183, 183, 183, 189, 189, 190, 190, 221, 221, 223, 223, 237, 237, 245, 245, 251, 251, 263, 263, 323, 323, 324, 324, 327, 327, 328, 328, 339, 339, 344, 344, 348, 348, 348, 348, 391, 391, 396, 396, 408, 408, 411, 411, 522, 522, 523, 523, 551, 551, 551, 551, 586, 586, 586, 586, 598, 598, 598, 598, 704, 704, 704, 704, 723, 723, 723, 723]}, "dispersion_cm-1": {"(ζ, 0, 0)": {"ζ = 0": [-71, -71, -71, -17, -17, 0, 0, 0, 49, 49, 50, 55, 55, 57, 59, 59, 59, 70, 70, 70, 71, 71, 72, 87, 87, 89, 89, 89, 99, 99, 99, "…", 589, 589, 681, 681, 681, 692, 718, 718, 718, 735], "ζ = 1/4*": [-64, -51, -51, -25, 24, 24, 39, 47, 51, 54, 57, 58, 60, 61, 62, 62, "…", 685, 691, 691, 691, 716, 716, 722, 734], "ζ = 1/2": [-43, -43, 30, 30, 40, 40, 56, 56, 59, 59, 61, 61, 64, 64, 66, 66, 71, 71, 77, 77, 77, 77, 81, 81, 89, 89, 92, 92, 95, 95, "…", 588, 588, 690, 690, 707, 707, 708, 708, 729, 729]}, "(ζ, ζ, 0)": {"ζ = 0": [-71, -71, -71, -17, -17, 0, 0, 0, 49, 49, 50, 55, 55, 57, 59, 59, 59, 70, 70, 70, 71, 71, 72, 87, 87, 89, 89, 89, 99, 99, 99, "…", 589, 589, 681, 681, 681, 692, 718, 718, 718, 735], "ζ = 1/4*": [-53, -30, -29, 3, 34, 42, 48, 52, 53, 55, 58, 59, 61, 61, 63, "…", 699, 715, 720, 720, 733], "ζ = 1/2": [47, 47, 49, 49, 52, 52, 55, 55, 58, 58, 62, 62, 66, 66, 67, 67, 69, 69, 72, 72, 77, 77, 80, 80, 90, 90, 91, 91, 95, 95, "…", 598, 598, 704, 704, 704, 704, 723, 723, 723, 723]}, "(ζ, ζ, ζ)": {"ζ = 0": [-71, -71, -71, -17, -17, 0, 0, 0, 49, 49, 50, 55, 55, 57, 59, 59, 59, 70, 70, 70, 71, 71, 72, 87, 87, 89, 89, 89, 99, 99, 99, "…", 589, 589, 681, 681, 681, 692, 718, 718, 718, 735], "ζ = 1/4*": [-45, 20, 20, 31, 31, 52, 52, 52, 57, 57, 59, 61, 61, 61, 66, 66, 69, 72, 72, 74, 77, 80, 80, "…", 698, 701, 701, 701, 719, 719, 719, 732], "ζ = 1/2": [28, 38, 38, 38, 51, 51, 51, 60, 60, 62, 62, 62, 64, 64, 64, 73, 73, 73, 74, 74, 74, 78, 78, 82, 86, 86, 86, 91, 91, 95, 95, 95, 119, 119, 119, 122, "…", 598, 598, 598, 711, 711, 711, 711, 725, 725, 725, 725]}}, "density_of_states": {"bin_width_cm-1": 40, "percent_of_modes": [2, 15, 12, 9, 10, 5, 5, 0, 13, 2, 4, 0, 0, 6, 8, 0, 0, 5, 2], "percent_imaginary": 1.4}, "mean_frequency_cm-1": null, "zero_point_energy_meV_per_atom": null, "vibrational_entropy_J_per_K_mol_atoms": null, "isochoric_heat_capacity_J_per_K_mol_atoms": null}, "structure": {"origin_choice": 2, "cell": {"a": 8.659}, "sites": [["Ba", "2a", 0.25, 0.25, 0.25], ["Ba", "6d", 0.25, 0.75, 0.75], ["La", "4b", 0, 0, 0], ["Sb", "4c", 0.5, 0.5, 0.5], ["O", "24h", 0.0165, 0.518, 0.7709]], "relaxed_in": "r²SCAN", "starting_structure": "a calculated one from the Materials Project"}, "ground_state": {"method": "r²SCAN", "program": "our DFT code", "energy_above_hull_meV_per_atom": 7, "magnetic_order": "none"}, "notes_on_the_results": {"notes": ["There are imaginary modes at 2 of the 4 wavevectors that were calculated. The lowest calculated mode is 71i cm⁻¹ at Γ. It has 92% of its kinetic energy on O. O moves furthest. So the crystal would distort at 0 K, unless zero-point motion prevents it. Heat can make such a structure stable, which harmonic phonons can't show.", "The optical frequencies at Γ are without the shift of the longitudinal modes, which takes none above the highest.", "The sums over the modes don't count as values, since they need every mode to be real. With every imaginary mode, which is 1.4% of all, taken as a real one of the same size, the sums over the zone give a mean frequency of 272 cm⁻¹, a zero-point energy of 50.6 meV per atom, and at 298 K an entropy of 28.7 and a heat capacity of 20.8 J/(K·mol of atoms). The lowest gap in the spectrum runs from 265 to 320 cm⁻¹.", "The remaining notes are on the crystal's structure and ground state.", "The crystal lies 7 meV per atom above another structure of this formula, one from the Materials Project in space group R-3."]}, "run_times": {"this_property": ["Our DFT code, r²SCAN single point (40 atoms, 16 k-points): 33 s on 4 vCPUs (Intel Xeon).", "Our DFT code, r²SCAN single point, 51 runs: from 9 s (40 atoms, 16 k-points) to 80 s (80 atoms, 8 k-points) on 16 vCPUs, summing to 29 min.", "Our DFT code, r²SCAN DFPT permittivity and Born charges with their ground state (40 atoms, 3×3×3 k-mesh, further k-points of its own for the field's response): 43 s on 16 vCPUs (Intel Xeon).", "phonopy, phonon spectrum and thermal properties from given force constants (40 atoms): 4 s on 4 vCPUs (AMD EPYC).", "phonopy, phonon density of states from given force constants (40 atoms): 2 s on 4 vCPUs (AMD EPYC).", "phonopy, phonon dispersion from given force constants (40 atoms): 2 s on 4 vCPUs (AMD EPYC).", "Together these used 8.1 vCPU-hours."]}}